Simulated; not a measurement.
{"formula": "CaMoO4", "space_group": "I4_1/a", "property": "point defect", "of": {"defect": "Ca vacancy"}, "method": {"name": "r²SCAN supercell at one k-point, searched from several starting structures in PBEsol, corrected for its size, and set against HSE06's band edges", "program": "VASP 6.6.1, with our DFT code for the band edges and the permittivity, and pydefect 0.10.1 for the correction", "known_error": "This sort of defect wasn't checked systematically, but donors' levels deeper than 0.1 eV were 0.4 eV from measured ones on average, and anion vacancies' 0.6 eV; formation energies were 0.5 eV off for Schottky and Frenkel pairs, nearly all in halides, and a like calculation of neutral oxygen vacancies was 0.8 eV off."}, "notes": ["Charges from +4 to −2 were calculated, in a supercell of 60 atoms whose images lie 10.0 Å apart. There, at one mean-value k-point, away from Γ, VASP relaxed 38 defect structures with PBEsol, and then, with r²SCAN, the best at each charge that the defect held. A relaxation stops, often at its first step in the second functional, once it is predicted to gain under 4 meV more in the first or 8 meV in the second, and that gain is counted. One that runs out of steps may have up to 50 meV left. The size correction (after Kumagai and Oba) uses a static permittivity of 9.5 to 11.6 by axis.", "Only the nearest neighbours are listed, so longer bonds may be left out.", "The remaining notes are on the crystal's structure and ground state.", "In a wide-gap oxide of Ti, V, Nb, Ta, Mo or W, the gap in r²SCAN is typically 0 to 15% below the measured edge of absorption, by our tests."], "caution": "Some of these results are doubtful; see the notes after them.", "structure": {"origin_choice": 2, "cell": {"a": 5.226, "c": 11.382}, "sites": [["Ca", "4a", 0, 0.25, 0.125], ["Mo", "4b", 0, 0.25, 0.625], ["O", "16f", 0.1505, 0.0075, 0.7098]], "relaxed_in": "r²SCAN", "starting_structure": "a measured one from the Crystallography Open Database"}, "values": {"stable_charges": null, "transition_levels": null, "formation_energy_with_fermi_level_at_valence_band_top_eV": null, "formation_energy_with_fermi_level_in_mid_gap_eV": null}, "ground_state": {"method": "r²SCAN", "program": "our DFT code", "energy_above_hull_meV_per_atom": 0, "magnetic_order": "none"}, "notes_on_the_results": {"notes": ["The band edges are HSE06's, by our DFT code, 4.9 eV apart. Aligned by the mean electrostatic potential, HSE06's valence-band top lies 0.70 eV below r²SCAN's, and its conduction-band bottom 0.38 eV above r²SCAN's, whose gap is 3.80 eV with the supercell's settings. Unless it is said below, a deep level stays put while those edges move, so its depth changes by that edge's shift.", "The defect's levels aren't settled, since at a charge of +4 the whole cell rearranged. Started from the same rearrangement, the perfect supercell gains nothing that matters in PBEsol, so the rearrangement is the defect's own, and reaches too far for this cell.", "The study goes on without counting those runs of the defect, so none of the numbers below is settled. As the Fermi level rises through the gap, the defect's charge goes from +2 to 0, then −1, then −2. (+2/0) lies 0.82 eV above the valence-band top and 4.06 eV below the conduction-band bottom. It takes more than one electron at once (negative U), and there the charge +1 lies 0.35 eV higher. (0/−1) lies 1.19 eV above the valence-band top and 3.69 eV below the conduction-band bottom. (−1/−2) lies 1.28 eV above the valence-band top and 3.60 eV below the conduction-band bottom: its hole traps itself on a pair of O that were 2.82 Å apart. That comes from the closed shell's own orbital, counted from the band edge, which avoids the self-interaction that spreads such a carrier. This level moves with that edge, so HSE06's shift is no part of its depth.", "At a charge of −2, its 8 nearest O (at first 2.45 Å away) move about 0.15 Å outwards. At a charge of 0, one O atom nearby moves 1.1 Å, and then has 1 O at 1.48 Å. At a charge of +2, one O atom nearby moves 1.1 Å, and then has 1 O at 1.47 Å, while one other O atom moves 1.0 Å, and 4 atoms have between them formed 2 O–O bonds of 1.47 Å. At a charge of −1 the defect has the trapped hole. It is shared by two O, which close from 2.82 to 2.33 Å and hold 40% of its orbital each.", "Formation energy, not settled: 1.84 eV with the Fermi level in mid-gap (2.61 eV at the valence-band top and −3.04 eV at the conduction-band bottom), under the conditions of growth that favour the defect most, with a chemical potential, counted from the element at 0 K, of −7.15 eV for Ca, in equilibrium with O₂ gas at 1000 K and 1 bar and solid MoO₃ from the Materials Project. Under the conditions that favour it least, it costs 3.98 eV more. Where the energy is below zero, the defect would form until it had moved the Fermi level.", "At a charge of −1 the defect can capture an electron from the conduction-band bottom, which frees 3.60 eV. Its luminescence isn't settled, since its levels aren't, so these numbers are only for information. The atoms then move, by 2.9 amu^½ Å in mass-weighted distance, and give 1.20 eV to phonons, so the emission peaks at 2.40 eV. Of that relaxation, 0.33 eV is the correction for the cell's size, mostly for the ions' polarisation beyond it. The motion and its forces are only those within the cell. By the forces that set off that motion, the phonons' mean energy is 65 meV, and so the Huang–Rhys factor is 18. That makes the band 0.66 eV wide at half its height in the cold, and 0.71 eV at 300 K. The two states' parabolas cross 1.2 eV up, which is the classical barrier to capture without light. Any error in HSE06's gap passes into these energies.", "At a charge of +4 at least one starting structure didn't settle, or rearranged the whole cell, and is left out. At a charge of 0 or above, the vacancy's holes can bond the anions around it in many ways. So further starting structures brought those anions together, or moved one towards the empty site. The most promising new structures, if any, were also relaxed in r²SCAN, and count where it finds them clearly lower. A still lower one isn't ruled out.", "These further numbers aren't settled. Another state at a charge of +4 isn't counted, since the whole cell rearranged. If it is counted, then by r²SCAN's own states, at +4, +3, +2, +1, 0 and −2, without the trapped one, (+4/+2) lies 0.11 eV above the valence-band top.", "The remaining notes are on the crystal's structure and ground state.", "Learned potentials relaxed some other structures of this formula and put them higher, and DFT didn't calculate them, so one may still be lower."]}, "run_times": {"this_property": ["Our DFT code, r²SCAN single point (12 atoms, 75 k-points): 8 s on 4 vCPUs (AMD EPYC).", "Our DFT code, HSE06 single point with band energies (12 atoms, 32 k-points, bands at 2 k-points): 21 s on 16 vCPUs (AMD EPYC).", "Our DFT code, r²SCAN single point with band energies (12 atoms, 128 k-points, bands at 4 k-points): 6 s on 4 vCPUs (AMD EPYC).", "Our DFT code, r²SCAN DFPT Γ-point phonons, permittivity and Born charges with their ground state (12 atoms, 75 k-points, further k-points of its own for the field's response): 16 s on 16 vCPUs (AMD EPYC).", "pydefect, finite-size charge corrections, 43 runs: 1 to 3 s each on 4 vCPUs, summing to 90 s.", "Its runs, timed or not, include those on the perfect crystal, and any on an element, but not those behind its hull of competing phases."]}}